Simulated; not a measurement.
{"formula": "TaNb2Fe", "space_group": "I4/mmm", "property": "electric field gradients and quadrupole couplings", "method": {"name": "r²SCAN", "program": "dft", "known_error": "In our tests on 74 crystals, none a known magnet or with a U, 83 quadrupole couplings lay typically 10% from the measured ones, but small ones can be far off, and in four salts with nearly degenerate d orbitals Fe's Mössbauer splittings were mostly 1.6 to 3 times too large."}, "notes": ["The gradients are for atoms at rest. Vzz is the tensor's principal value of largest size. A coupling is the size of eQVzz/h, for the isotope's tabulated quadrupole moment Q (Stone, IAEA, INDC(NDS)-0833, 2021). A site's number counts its element's sites in the structure's order.", "Spin–orbit coupling is left out, which can move the gradients at and beside Ta. In our tests it moved some heavy elements' by next to nothing, and Bi's in Bi₂Se₃ by over half.", "The gradients are those of the magnetic state, whose order, uneven filling of the orbitals or slight distortion can give a site a gradient or an asymmetry that the structure's symmetry forbids. Where it makes a site's atoms differ, the largest is given. An NQR line leaves out the hyperfine field of that order, which would split it.", "The remaining notes are on the crystal's structure and ground state.", "r²SCAN puts the magnetic metals Cr, Fe and Co too low in energy beside many of their compounds, so one that has been made can seem unstable, most of all where that element is among its competing phases.", "r²SCAN can give a metal moments that are too large, or that the real one lacks, and can choose the wrong order."], "caution": "Some of these results are doubtful; see the notes after them.", "structure": {"cell": {"a": 4.529, "c": 12.754}, "sites": [["Ta", "4e", 0, 0, 0.1319], ["Nb", "4c", 0, 0.5, 0], ["Nb", "4e", 0, 0, 0.3683], ["Fe", "4d", 0, 0.5, 0.25]], "relaxed_in": "r²SCAN", "starting_structure": "a calculated one from the Alexandria database"}, "values": {"sites": {"Ta": {"Vzz_1e21_V_per_m2": 5.66, "asymmetry": 0.0, "isotope": "181Ta", "quadrupole_coupling_size_MHz": 434, "highest_NQR_line_MHz": 93.0}, "Nb1": {"Vzz_1e21_V_per_m2": 4.82, "asymmetry": 0.37, "Vzz_axis": "along c", "isotope": "93Nb", "quadrupole_coupling_size_MHz": 37.3, "highest_NQR_line_MHz": 6.14}, "Nb2": {"Vzz_1e21_V_per_m2": 2.58, "asymmetry": 0.0, "Vzz_axis": "along c (towards a neighbouring Ta)", "isotope": "93Nb", "quadrupole_coupling_size_MHz": 20.0, "highest_NQR_line_MHz": 3.33}, "Fe": {"Vzz_1e21_V_per_m2": -3.88, "asymmetry": 0.0}}}, "ground_state": {"method": "r²SCAN", "program": "dft", "energy_above_hull_meV_per_atom": 77, "magnetic_order": "antiferromagnetic"}, "notes_on_the_results": {"notes": ["At Nb1, a coarser mesh of k-points changes the gradient by 7%.", "By Löwdin's projections, Nb1's d orbitals hold 4.45 electrons, and dxy + dx²−y² − (dxz + dyz)/2 − dz² is +0.01, with z along the axis of Vzz; Nb2's d orbitals hold 4.38 electrons, and dxy + dx²−y² − (dxz + dyz)/2 − dz² is 0.00, with z along the axis of Vzz. These counts move charge from anions to cations, so they compare only between sites with like neighbours, and to about 0.03 electron. A positive imbalance makes Vzz more positive, but uneven p orbitals, which aren't counted, often outweigh it.", "At Ta and Fe, a coarser mesh of k-points may change the gradient by up to a quarter, or by 0.04 × 10²¹ V/m² where it is small."]}, "run_times": {"this_property": ["r²SCAN single point with electric field gradients, 2 runs (16 atoms, spin-polarised): 21 s (324 k-points) and 44 s (726 k-points) on 16 vCPUs (AMD EPYC).", "r²SCAN single point (16 atoms, 392 k-points, spin-polarised): 48 s on 16 vCPUs (AMD EPYC).", "Together these used 30 vCPU-minutes."]}}